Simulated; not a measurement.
{"formula": "Rb2AgHgF6", "space_group": "Fm-3m", "property": "magnetic ground state among collinear orders", "method": {"name": "r²SCAN", "program": "dft", "known_error": "On oxides and halides that come out as metals without a U in our tests, it told rightly whether a magnet has a net moment or is an antiferromagnet in 25 of 44, and gave moments to 32 of 38 that have no magnetic order. Its competing phases and elements may have used any of our builds. Put on one zero, their energies agreed within 0.13 meV per atom in nine of ten, but about one magnetic run in fifty ended in another state."}, "notes": ["The moments are spins alone, and a site's is that within a sphere whose radius is about 0.4 of its atom's shortest bond.", "The values with spin–orbit coupling rest on a further run, with no atom moved and the spins started along c. All the others leave it out.", "Without a U, r²SCAN can turn an insulating oxide or halide with moments into a metal.", "r²SCAN can give a metal moments that are too large, or that the real one lacks, and can choose the wrong order."], "caution": "Some of these results are doubtful; see the notes after them.", "values": {"magnetic_order": "antiferromagnetic", "kind_of_order_is_decided_in_this_method": true, "net_moment_μB_per_formula_unit": 0.0, "site_moments_μB": {"Ag": [0.38, -0.38], "F": [0.05, -0.05]}, "with_spin_orbit": {"sizes_of_spin_moments_μB": {"Ag": 0.36}}, "without_it_on_the_same_k_points": {"sizes_of_spin_moments_μB": {"Ag": 0.38}}, "list_of_orders": [{"order": "the ground state's order (spins opposed in half of the Ag–Ag pairs at 6.29 Å)", "energy_meV_per_magnetic_atom": -7.3}, {"order": "parallel spins (0.5 μB on Ag)", "energy_meV_per_magnetic_atom": 0}, {"order": "no moments", "energy_meV_per_magnetic_atom": 13.7}]}, "structure": {"cell": {"a": 8.895}, "sites": [["Rb", "8c", 0.25, 0.25, 0.25], ["Ag", "4a", 0, 0, 0], ["Hg", "4b", 0.5, 0.5, 0.5], ["F", "24e", 0.2475, 0, 0]], "relaxed_in": "r²SCAN", "starting_structure": "a calculated one from the Open Quantum Materials Database"}, "ground_state": {"method": "r²SCAN", "program": "dft", "energy_above_hull_meV_per_atom": 24}, "notes_on_the_results": {"notes": ["By their coarse meshes of k-points, the list's energies can be several meV off.", "Spins are opposed in half of the Ag–Ag pairs at 6.29 Å and in all at 8.89 Å. The spins form alternating (111) layers, 5.1 Å apart.", "This is the lowest state found from eight collinear starts. The list's distances and energies, per Ag, are from rougher runs with fewer k-points, on the structure relaxed from parallel spins. With the two compared states relaxed and with the full k-points, this state lies 5.1 meV per Ag below parallel spins.", "The Ag ions lie on a symmetry axis and, by a rough count from the net moment, may have their d level partly filled. Uniform strains that split it led to no clearly lower state, but no run started from a Jahn–Teller distortion that alternates from ion to ion. So r²SCAN could have missed a gap that needs such a distortion, or an order of the orbitals or charges."]}}